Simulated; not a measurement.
{"formula": "Mo2SeS3", "space_group": "P-6m2", "property": "electronic permittivity and Born charges", "method": {"name": "HSE06 perturbation theory, with the ions held, on the structure from r²SCAN+rVV10", "program": "dft", "known_error": "In our tests of HSE06 on 19 crystals without moments, the electronic permittivity was typically 2% from the measured one, and at worst 35% too low."}, "notes": ["Those differ slightly, which adds to the error of any difference between the runs, and can by itself fail a check.", "The indices and the reflectance, at normal incidence, hold well below the gap and above the vibrations, and the polarisability is by Clausius and Mossotti's relation. A single permittivity is a mean over directions, and the single index and the reflectance follow from the mean electronic permittivity. The principal indices are listed lowest first, and the birefringence is their spread.", "Tensors have x along a and y in the plane of a and b, and a Born tensor is that of the atom at its site's listed position, with a row for each direction of the field. An element's sites are numbered in the structure's order.", "The structure's stability wasn't tested in HSE06."], "caution": "Some of these results are doubtful; see the notes after them.", "values": {"electronic_permittivity": 11.7, "refractive_index": 3.42, "principal_refractive_indices": [2.389, 3.838, 3.838], "birefringence": 1.449, "reflectance_below_the_gap": 0.3, "electronic_polarisability_Å3_per_formula_unit": 20.9, "electronic_permittivity_tensor": [[14.7, 0, 0], [0, 14.7, 0], [0, 0, 5.71]], "born_charges_e": [{"site": "Mo1", "mean": -0.82, "tensor": [[-0.97, 0, 0], [0, -0.97, 0], [0, 0, -0.51]]}, {"site": "Mo2", "mean": -1.45, "tensor": [[-1.89, 0, 0], [0, -1.89, 0], [0, 0, -0.58]]}, {"site": "Mo3", "mean": -0.82, "tensor": [[-0.97, 0, 0], [0, -0.97, 0], [0, 0, -0.53]]}, {"site": "Se", "mean": 0.72, "tensor": [[0.94, 0, 0], [0, 0.94, 0], [0, 0, 0.26]]}, {"site": "S1", "mean": 0.41, "tensor": [[0.49, 0, 0], [0, 0.49, 0], [0, 0, 0.25]]}, {"site": "S2", "mean": 0.42, "tensor": [[0.48, 0, 0], [0, 0.48, 0], [0, 0, 0.3]]}, {"site": "S3", "mean": 0.41, "tensor": [[0.49, 0, 0], [0, 0.49, 0], [0, 0, 0.26]]}]}, "structure": {"cell": {"a": 3.204, "c": 25.206}, "sites": [["Mo", "1a", 0, 0, 0], ["Mo", "1b", 0, 0, 0.5], ["Mo", "2h", "1/3", "2/3", 0.2456], ["Se", "2h", "1/3", "2/3", 0.4328], ["S", "2g", 0, 0, 0.1843], ["S", "2g", 0, 0, 0.307], ["S", "2h", "1/3", "2/3", 0.0613]], "relaxed_in": "r²SCAN+rVV10", "starting_structure": "a calculated one from the Alexandria database"}, "ground_state": {"method": "r²SCAN+rVV10", "program": "dft", "energy_above_hull_meV_per_atom": 9, "magnetic_order": "none"}, "notes_on_the_results": {"notes": ["The field's k-mesh was a little too coarse. So HSE06's response is corrected by two thirds of the change that r²SCAN shows from that mesh to a converged one, since HSE06's electronic permittivity changed by about that share in our tests. Uncorrected, the mean electronic permittivity is 11.62.", "Where the gap without exact exchange is narrow or closed, as it is here, HSE06's electronic permittivity can be far off.", "The remaining notes are on the crystal's structure and ground state.", "The crystal's relaxation began in space group P3m1 with 12 atoms in the primitive cell, and ended within 0.03 Å of the higher symmetry of space group P-6m2.", "At its size, the gap in r²SCAN+rVV10 is typically 20 to 40% too narrow, by our tests, and can be under half the real one."]}, "run_times": {"this_property": ["HSE06 single point (12 atoms, 49 k-points): 28 s on 16 vCPUs (AMD EPYC).", "HSE06 DFPT permittivity and Born charges with their ground state (12 atoms, 49 k-points): 4.4 min on 32 vCPUs (AMD EPYC).", "r²SCAN DFPT permittivity and Born charges with their ground state (12 atoms, 49 k-points): 1.8 min on 4 vCPUs (AMD EPYC).", "r²SCAN DFPT permittivity and Born charges with their ground state (12 atoms, 200 k-points, further k-points of its own for the field's response): 32 s on 16 vCPUs (AMD EPYC).", "Together these used 2.8 vCPU-hours."]}}